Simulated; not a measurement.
{"formula": "MgAuF6", "space_group": "R-3", "property": "relaxed structure and formation energy", "method": {"name": "r²SCAN", "program": "our DFT code", "known_error": "On oxides and halides in our tests, it missed measured formation enthalpies by 0.07 eV per atom and volumes by 1% on average. Its competing phases and elements may have used any of our builds. Put on one zero, their energies agreed within 0.13 meV per atom in nine of ten, but about one magnetic run in fifty ended in another state."}, "notes": ["A learned potential took the relaxation's first steps, and DFT finished it. No distortion of lower symmetry was looked for, except any that an order of spins or orbitals brings, so the crystal may be unstable against one.", "The values with spin–orbit coupling rest on a further run, with no atom moved and the spins started along c. All the others leave it out. In our tests on six compounds, our DFT code and VASP differed by 0.01 eV per atom on average in the coupling's effect on the formation energy.", "The hull is built from a list of measured and predicted phases of these elements, in the same method. Most of those were relaxed by a learned potential and then loosely by DFT, which in a few left the potential's cell as it was.", "In our tests the cohesive energies of 22 transition metals missed by 0.4 eV per atom on average, and a compound carries its elements' errors in proportion.", "The formation energy is relative to hcp Mg, fcc Au and F₂ molecules.", "Our list of phases has no other structure of this formula, so none was compared.", "r²SCAN can choose the wrong magnetic order, or give one to a crystal that really has none."], "caution": "Some of these results are doubtful; see the notes after them.", "values": {"formation_energy_eV_per_atom": -2.055, "energy_above_hull_meV_per_atom": 66, "cohesive_energy_eV_per_atom": 3.36, "band_gap_eV": 1.05, "gap_is_direct": false, "least_direct_gap_eV": 1.09, "density_g_per_cm3": 5.48, "volume_Å3_per_atom": 12.69, "magnetic_order": "ferromagnetic", "kind_of_order_is_decided_in_this_method": false, "net_moment_μB_per_formula_unit": 1.0, "formation_energy_with_spin_orbit_eV_per_atom": -2.08, "band_gap_with_spin_orbit_eV": 1.03, "dimensions_of_bonding": 3, "is_polar": false, "nearest_neighbours_Å": {"Mg–F": 1.99, "Au–F": 2.01}, "neighbours": {"Mg": "6 F at 1.99 Å [MgF₆ octahedron]", "Au": "6 F at 2.01 Å [AuF₆ octahedron]", "F": "1 Mg at 1.99 Å and 1 Au at 2.01 Å"}, "shortest_distances_of_other_pairs_Å": {"Mg–Au": 3.72}, "lowest_mixture_of_other_formulas": [{"formula": "MgAu2F12", "space_group": "C2/c", "share_of_atoms": 0.469, "formation_energy_eV_per_atom": -1.585, "structure_is_by_analogy": true}, {"formula": "MgAu2F8", "space_group": "P2_1/c", "share_of_atoms": 0.344, "formation_energy_eV_per_atom": -1.918, "structure_is_from": "the Materials Project"}, {"formula": "MgF2", "space_group": "P4_2/mnm", "share_of_atoms": 0.188, "formation_energy_eV_per_atom": -3.835, "structure_is_from": "the Materials Project"}], "energy_above_that_mixture_meV_per_atom": 66}, "structure": {"cell": {"a": 5.019, "c": 13.962}, "sites": [["Mg", "3a", 0, 0, 0], ["Au", "3b", 0, 0, 0.5], ["F", "18f", 0.0001, 0.3526, 0.7492]], "relaxed_in": "r²SCAN", "before_relaxation": {"source": "a calculated one from the Alexandria database", "space_group": "R-3", "cell": {"a": 5.172, "c": 14.049}, "sites": [["Mg", "3a", 0, 0, 0], ["Au", "3b", 0, 0, 0.5], ["F", "18f", 0.0004, 0.3618, 0.7487]]}}, "notes_on_the_results": {"notes": ["Another state ties with parallel spins, which are shown by convention.", "The lowest orders that were compared lie within 1 meV per magnetic atom of each other, so in this method the crystal would order only below about 10 K, if at all, unless other pairs of spins couple more strongly.", "Through its 6 F, Mg shares corners with 6 Au. Through its 6 F, Au shares corners with 6 Mg.", "The magnetic order is undecided, since the lowest states are too close to rank with confidence.", "A distortion to a lower symmetry strains the crystal by up to 2.7% and shifts atoms by up to 0.08 Å, which is averaged out in the structure that is given. Before that averaging, Au has 6 F (4 at 1.94 and 2 at 2.14 Å).", "The band gap is indirect, from the zone-boundary point k = (0.5, 0, 0.5) to a point near k = (0.4, −0.28, 1.37). Both edges of the gap belong to the majority spin. The least direct gap within one spin lies at the zone-boundary point k = (0.5, 0, 0.5). Here k is in the reciprocal axes of the conventional cell.", "Without a U, the gap in r²SCAN of a compound with moments on an open d shell can be several times too narrow."]}, "run_times": {"relaxation_and_ground_state": ["The learned potential PET-MAD, first guess at the structure, which DFT may not use (8 atoms): 11 s on 4 vCPUs (AMD EPYC).", "Our DFT code, r²SCAN single point, 6 runs (8 atoms): from 6 s (320 k-points, light settings) to 10 s (400 k-points, spin-polarised, light settings) on 4 vCPUs (AMD EPYC), summing to 51 s.", "Our DFT code, r²SCAN single point, 17 runs (spin-polarised): from 5 s (8 atoms, 210 k-points, light settings) to 20 s (32 atoms, 80 k-points, light settings) on 16 vCPUs (AMD EPYC), summing to 2.6 min.", "Our DFT code, r²SCAN relaxation, 2 runs (8 atoms, spin-polarised): 13 s (432 k-points, 6 steps) and 40 s (448 k-points, 16 steps) on 16 vCPUs (AMD EPYC).", "Our DFT code, r²SCAN single point with band energies, 3 runs (8 atoms, 448 k-points, spin-polarised): from 9 s (bands at 15 k-points) to 14 s (bands at 38 k-points) on 16 vCPUs (AMD EPYC), summing to 34 s.", "Our DFT code, r²SCAN single point with band energies (8 atoms, 60 k-points, bands at 19 k-points, spin-polarised): 11 s on 4 vCPUs (AMD EPYC).", "Our DFT code, r²SCAN+SOC single point with band energies (8 atoms, 60 k-points, bands at 19 k-points): 8 s on 16 vCPUs (AMD EPYC).", "Together these used 71 vCPU-minutes."]}}